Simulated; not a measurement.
{"formula": "MnGa4", "space_group": "Im-3m", "property": "a calculation that gave no result", "of": "relaxed structure and ground state", "method": {"name": "OFR2", "program": "VASP 6.6.1", "in_general": "The crystal is relaxed with density functional theory in VASP, a plane-wave PAW code, using OFR2, a meta-GGA functional that takes the density's Laplacian in place of the orbitals' kinetic energy, with spin. DFT starts from a learned potential's guess (PET-MAD or PET-OMat) where that lies near the starting structure, and from the starting structure too where the guess goes far. A few collinear magnetic orders are tried wherever a moment survives, and the relaxation keeps the starting symmetry unless such an order lowers it. All this is at 0 K, for perfectly ordered crystals, without zero-point energy, spin–orbit coupling, a Hubbard U or long-range dispersion forces. VASP gives the energies, forces and stresses, and our own optimiser moves the atoms and the cell, with the stress corrected for the finite cutoff. In our tests 14 of 17 magnets with up to four atoms gave a result, for 4 to 38 core-hours each, and most larger ones hadn't after three hours on 16 CPUs. Its stress missed its energy's slope by enough to move the volumes of elemental H, Mn and Fe by 4 to 5%, and its forces on Zr were noisy by up to 0.08 eV/Å. Two elements that it doesn't take here converged in it to energies that seem too low by over 0.1 eV per atom, and a compound could do the same."}, "notes": ["Its times may leave out other runs that it had begun."], "structure": {"relaxed_in": null, "starting_structure": "a calculated one from the Materials Project", "before_relaxation": {"space_group": "Im-3m", "cell": {"a": 5.544}, "sites": [["Mn", "2a", 0, 0, 0], ["Ga", "8c", 0.25, 0.25, 0.25]]}}, "notes_on_the_results": {"notes": ["The electrons did not reach self-consistency."]}, "run_times": {"this_calculation": ["VASP, OFR2 single point (5 atoms, 4×4×4 k-mesh, spin-polarised, light settings): 3.5 min on 4 vCPUs (AMD EPYC).", "The learned potential PET-OMat, finite-difference Hessian to precondition DFT's relaxation (5 atoms): 10 s on 4 vCPUs (AMD EPYC).", "VASP, OFR2 relaxation, with its SCF unconverged, 2 runs (5 atoms, 6×6×6 k-mesh, spin-polarised): 18 to 46 min each on 16 vCPUs.", "VASP, check of an input that wasn't run, unfinished: 2 s on 16 vCPUs (Intel Xeon).", "Together these used 17 vCPU-hours."]}}